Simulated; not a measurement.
{"reaction": "[Cd(H₂O)₇]²⁺ + H₂PO₄⁻ ⇌ [Cd(H₂PO₄)(H₂O)₅]⁺ + 2 H₂O", "what": "Binding of H₂PO₄⁻, to give Cd(II) with 1 × phosphate, at a net charge of +1", "ligand": {"name": "phosphate", "as_a_neutral_molecule": "H₃PO₄", "SMILES_without_its_movable_protons,_and_with_its_donors_numbered": "[O-:1]P([O-:2])([O-:3])=[O:4]"}, "about": "An equilibrium in water at 25 °C and infinite dilution, of the sort that decides what wet etches, cleans and polishes dissolve and keep in solution. A complex here has one central atom, and is given in its lowest form found, with whatever number of bound waters that has. Ions and ligands are crossed to fill series, so many of these species would really precipitate, polymerise or react further, or form too slowly to be seen, and none of that is considered.", "series": ["Binding of H₂PO₄⁻, to give M(II) with 1 × phosphate, at a net charge of +1", "Binding of L, with a charge of −1, to give Cd(II) with 1 × L, at a net charge of +1", "Binding of H₂PO₄⁻, to give Cd(II) with n × phosphate, at a net charge of +2 − n"], "method": {"solvent": "There are two models of the water, both inside a continuum. The fuller one gives each solute 12 explicit outer waters, beyond any that are bound to its centre. The other has no outer waters. The continuum has no hydrogen bonds, and hydrates small or highly charged ions too weakly, so without outer waters a reaction that neutralises charge is often too favourable by many powers of ten.", "structures": "The learned potential OrbMol-v2, with a cheap continuum and corrections from DFT, searched the number of bound waters, the donors, the protons' places, the shape and the conformation. The lowest forms were then relaxed in B3LYP-D4 by PySCF, in C-PCM water with SMD's radii, with def2-SVP on H to F, def2-TZVP on heavier atoms (less the main groups' f functions), and diffuse functions on N, chalcogens and halogens. They were ranked by their free energy in ωB97M-V, the main method, less 8 kJ/mol for each bound water, which is our estimate of its gain from outer waters. The lowest was given outer waters, as were any close second and any likely form with one or two more bound waters, which may last only among outer ones. The lowest of those was then taken, by that method and the potential's vibrations, or by DFT's own where those were in doubt. It's used in every method. The model with no outer waters uses the form from which that cluster was begun, which needn't be its own lowest. Except under its clusters, a species is described below as it is with no outer waters.", "outer_waters": "The learned potential searched about 250 arrangements of the outer waters on that form, and B3LYP-D4 relaxed the whole of the likeliest cluster in which the solute keeps its protons and ligands. Its vibrations are from one-sided differences of DFT's forces, less the potential's estimate of their anharmonic error. A solute X has the chemical potential of X(H₂O)₁₂, less that of (H₂O)₁₂ at a twelfth of the liquid's concentration. One minimum so stands for the liquid's many arrangements. Bound waters may come off as it relaxes, which leaves more than 12 outer ones, and those further ones are subtracted at water's own chemical potential. The solute's conformation isn't searched again among the waters, so it may keep an inner hydrogen bond that they would really open. A free ligand, or an ion with only water's ligands, usually has the mean of two or three independent searches. Any CCSD(T) value with outer waters is ωB97M-V's, plus what CCSD(T) changes in the reaction without them, in which each proton is for this counted as H₃O⁺ less H₂O. There is none if a species has another form among the waters.", "free_energies": "All methods share the terms for nuclear motion: a rigid rotor with B3LYP-D4's unscaled harmonic vibrations, from differences of its forces, with Grimme's free-rotor entropy for modes under about 100 cm⁻¹. Small imaginary wavenumbers, which waters' nearly free turns often give, count as real. The terms include the spin's multiplicity and the symmetry number, which for a complex and its clusters is that of its donors on the nearest ideal polyhedron, halved if it's chiral and its ligand isn't. A linear complex has the whole molecule's, if that is larger. Other forms, conformers and orbital degeneracy aren't counted. Solutes are at 1 mol/L, and water is the pure liquid.", "energies": "Final energies are single points by PySCF, in the def2-TZVPD basis with density fitting, in SMD's continuum of water at 25 °C, with SMD18's radii for Br and I and at least 2 Å for each metal. Elements past Kr have def2's scalar-relativistic core potentials, and there is no other relativity, no spin–orbit coupling and no counterpoise correction. The second continuum is C-PCM, with 1.2 times the van der Waals radii (1.32 Å for H, and at least 2.4 Å for metals) and no surface tensions. The values in a vacuum are on the same structures. There most ions with two or more negative charges don't bind their last electrons, which only the basis holds in. CCSD(T) is a composite estimate of its basis limit in a vacuum, with ωB97M-V's solvation energy added: Hartree–Fock in quadruple zeta, MP2's correlation extrapolated from triple and quadruple zeta (both by PySCF), and Psi4's DLPNO-CCSD(T) less its local MP2 in triple zeta, with its normal cut-offs, but for a tight one on pairs and looser ones on triples. The bases are jun-cc-pV(n+d)Z for H, B to F and Al to Cl, cc-pwCVnZ for the d block, and aug-cc-pwCVnZ less its highest diffuse shell for the heavier p block, with core potentials from Cu on. The d block's outer cores and the heavier p block's d shells are correlated, and other cores are frozen. On 14 small reactions of ours, the local approximation was 0.014 eV (0.6% of their mean size) from canonical CCSD(T) on average, and at most 0.04 eV (3%), and bound every complex a little too weakly.", "water": "With outer waters, a water molecule's chemical potential is the step from (H₂O)₁₂ to (H₂O)₁₃, by the means of about 16 searches of each. Without them, it's that of one molecule in the continuum, at 55.34 mol/L.", "properties": "Charges, spins and Wiberg's bond orders are of ωB97M-V's orbitals in SMD, in intrinsic atomic orbitals that are built on the free atoms' Hartree–Fock orbitals. The frontier levels are that calculation's too, where the lowest empty one is often a diffuse state, and the dipole is about the centre of mass.", "tests": "Of 464 species that were searched again with twice the starts, 13 came out over 14 kJ/mol lower with outer waters, which is 2.5 powers of ten in a constant, and 13 as much higher. The largest fall was 25 kJ/mol. Of 925 searches of outer waters on ions that had several, 1 ended over 25 kJ/mol above their middle one, or the lower of two. Such a stray is left out, but wouldn't be noticed in a complex with a ligand, which nearly always has only one. In 189 reactions with no outer waters, ωB97M-V/def2-QZVPPD was 2.9 kJ/mol from the main method on average (4.2% of their free energies' mean size). In 189 reactions with no outer waters, ωB97M-V by Psi4 was 0.9 kJ/mol from the main method on average (1.3% of their free energies' mean size).", "runs": "The runs below include those on rival forms, whose warnings needn't apply to the forms that are used."}, "results": [{"model": "with 12 outer waters", "equation": "[Cd(H₂O)₇]²⁺ + H₂PO₄⁻ ⇌ [Cd(H₂PO₄)(H₂O)₅]⁺ + 2 H₂O", "known_error": "Against 553 binding constants that were measured, or follow from measured constants, ωB97M-V's values with 12 outer waters were 2.5 powers of ten off on average (50% of their mean size), with a mean error of +1.8. The other methods' average misses were: PBE0-D3(BJ) 3.3, r²SCAN-D4 2.9, CCSD(T) 2.5 (on 131). Between like-charged cases that differ only in the ion or the ligand, the 2741 changes were off by 67% of their measured mean size, and 92% of the 1754 of a power of ten or more had the right sign. Within one oxidation state, the 2708 changes were off by 67% of their measured mean size, and 92% of the 1736 of a power of ten or more had the right sign. The check of ωB97M-V, whose marks were 2 powers of ten, 50% and 85%, was missed. For the 270 with a ligand that we class, like this one, as binding by one donor, the mean error was +0.3, with a standard deviation of 1.9. For the 137 with this case's charges, the mean error was +1.3, with a standard deviation of 2.0. For the 25 with this ion, the mean error was +1.1, with a standard deviation of 2.6. For the 30 with this ligand, the mean error was −0.5, with a standard deviation of 2.0.", "scatter": "Independent searches of one solute's outer waters scatter by about 6 kJ/mol, which here is a standard deviation of about 1.4 in the value.", "log₁₀ K of binding": {"ωB97M-V": 2.0, "PBE0-D3(BJ)": 5.1, "r²SCAN-D4": 2.5, "CCSD(T)": 3.1}, "agreement": "The 4 methods agree in sign, and span 3.1, or 155% of ωB97M-V's value. They share the structures and the model of the water, whose errors aren't in that spread."}, {"model": "with no outer waters", "equation": "[Cd(H₂O)₇]²⁺ + H₂PO₄⁻ ⇌ [Cd(H₂PO₄)(H₂O)₅]⁺ + 2 H₂O", "known_error": "Against 553 binding constants that were measured, or follow from measured constants, ωB97M-V's values with no outer waters were 9.3 powers of ten off on average (185% of their mean size), with a mean error of +9.3. The other methods' average misses were: PBE0-D3(BJ) 10.0, r²SCAN-D4 10.1, LC-ωPBE-D3(BJ) 10.4, CCSD(T) 9.1 (on 188). Between like-charged cases that differ only in the ion or the ligand, the 2741 changes were off by 121% of their measured mean size, and 93% of the 1754 of a power of ten or more had the right sign. Within one oxidation state, the 2708 changes were off by 120% of their measured mean size, and 93% of the 1736 of a power of ten or more had the right sign. The check of ωB97M-V, whose marks were 2 powers of ten, 50% and 85%, was missed. For the 270 with a ligand that we class, like this one, as binding by one donor, the mean error was +6.9, with a standard deviation of 5.1. For the 137 with this case's charges, the mean error was +7.7, with a standard deviation of 4.2. For the 25 with this ion, the mean error was +6.9, with a standard deviation of 4.5. For the 30 with this ligand, the mean error was +6.5, with a standard deviation of 3.8.", "log₁₀ K of binding": {"ωB97M-V": 5.1, "PBE0-D3(BJ)": 6.5, "r²SCAN-D4": 5.2, "LC-ωPBE-D3(BJ)": 6.3, "CCSD(T)": 6.2}, "agreement": "The 5 methods agree in sign, and span 1.4, or 27% of ωB97M-V's value. They share the structures and the model of the water, whose errors aren't in that spread.", "in_another_continuum": {"ωB97M-V in C-PCM": 8.5}}], "free_energy's_parts_kJ_per_mol": {"ωB97M-V energy in a vacuum": -807.8, "ωB97M-V SMD solvation": 771.2, "B3LYP-D4 nuclear motion, with spin and symmetry": 7.6, "total with no outer waters": -29.0, "ωB97M-V change to the model with outer waters": 17.5, "total with 12 outer waters": -11.5}, "species": [{"species": "[Cd(H₂O)₇]²⁺", "spin": "singlet", "coordination_number": 7, "shape": "capped trigonal prismatic", "bonds_to_the_centre": [{"donor": "H₂O", "B3LYP-D4_lengths_Å": [2.363, 2.377, 2.39, 2.394, 2.402, 2.414, 2.434], "ωB97M-V_bond_orders": [0.1, 0.1, 0.09, 0.09, 0.09, 0.09, 0.08]}], "ωB97M-V_charges_e": {"Cd": 1.61, "H₂O, on average": 0.06}, "most_positive_proton": {"on": "O", "ωB97M-V_charge_e": 0.429, "B3LYP-D4_bond_length_Å": 0.971}, "ωB97M-V_levels_eV": {"highest filled": -11.826, "lowest empty": 0.205}, "ωB97M-V_dipole_D": 5.0, "ωB97M-V_SMD_solvation_energy_kJ_per_mol": -905.4, "CCSD_T1_diagnostic": 0.0099, "B3LYP-D4_zero_point_energy_kJ_per_mol": 440.9, "B3LYP-D4_symmetric_stretch_of_the_bonds_to_the_centre_cm⁻¹": 290, "symmetry_number": 2, "searched": {"relaxations by the learned potential": 264, "constitutions ranked by DFT": 12, "forms that DFT began to relax": 7}, "other_forms": [{"form": "[Cd(H₂O)₆]²⁺", "spin": "singlet", "shape": "octahedral", "donors": {"H₂O": 6}, "free_energy_above_it_with_no_outer_waters_kJ_per_mol": {"ωB97M-V": -4.4, "PBE0-D3(BJ)": -9.8, "r²SCAN-D4": -1.4, "LC-ωPBE-D3(BJ)": -11.4}}, {"form": "[Cd(H₂O)₅]²⁺", "spin": "singlet", "shape": "trigonal bipyramidal", "donors": {"H₂O": 5}, "free_energy_above_it_with_no_outer_waters_kJ_per_mol": {"ωB97M-V": 10.3, "PBE0-D3(BJ)": 2.7, "r²SCAN-D4": 17.3, "LC-ωPBE-D3(BJ)": -0.6}}], "forms_compared_with_outer_waters": {"about": "Each is from its own search, and as DFT left it. Their free energies are by ωB97M-V and the learned potential's vibrations, and are unsure by about 10 kJ/mol. ", "forms": [{"form": "[Cd(H₂O)₇]²⁺", "spin": "singlet", "shape": "capped trigonal prismatic", "donors": {"H₂O": 7}, "free_energy_kJ_per_mol": 0}, {"form": "[Cd(H₂O)₆]²⁺", "spin": "singlet", "shape": "octahedral", "donors": {"H₂O": 6}, "free_energy_kJ_per_mol": 0}]}, "its_clusters_with_outer_waters": [{"hydrogen_bonds_given_to_the_outer_waters": 13, "hydrogen_bonds_taken_from_them": 3, "ωB97M-V_charge_on_them_e": 0.59, "B3LYP-D4_bonds_to_the_centre_Å": {"H₂O": [2.393, 2.398, 2.408, 2.408, 2.417, 2.456, 2.457]}, "ωB97M-V_chemical_potential_less_that_with_no_outer_waters_kJ_per_mol": -9.7}, {"hydrogen_bonds_given_to_the_outer_waters": 14, "hydrogen_bonds_taken_from_them": 4, "ωB97M-V_charge_on_them_e": 0.58, "B3LYP-D4_bonds_to_the_centre_Å": {"H₂O": [2.386, 2.4, 2.403, 2.42, 2.434, 2.437, 2.493]}, "ωB97M-V_chemical_potential_less_that_with_no_outer_waters_kJ_per_mol": -15.1}]}, {"species": "H₂PO₄⁻", "spin": "singlet", "the_ligands'_movable_protons_are_on": {"phosphoryl O": 2}, "most_positive_proton": {"on": "O", "ωB97M-V_charge_e": 0.425, "B3LYP-D4_bond_length_Å": 0.972}, "ωB97M-V_most_negative_donor's_charge_e": -1.15, "ωB97M-V_levels_eV": {"highest filled": -10.237, "lowest empty": 0.925}, "ωB97M-V_dipole_D": 7.3, "ωB97M-V_SMD_solvation_energy_kJ_per_mol": -314.3, "CCSD_T1_diagnostic": 0.0139, "B3LYP-D4_zero_point_energy_kJ_per_mol": 95.9, "symmetry_number": 1, "searched": {"relaxations by the learned potential": 176, "constitutions ranked by DFT": 1, "forms that DFT began to relax": 2}, "its_clusters_with_outer_waters": [{"hydrogen_bonds_given_to_the_outer_waters": 2, "hydrogen_bonds_taken_from_them": 7, "ωB97M-V_charge_on_them_e": -0.21, "ωB97M-V_chemical_potential_less_that_with_no_outer_waters_kJ_per_mol": -25.5}, {"hydrogen_bonds_given_to_the_outer_waters": 2, "hydrogen_bonds_taken_from_them": 8, "ωB97M-V_charge_on_them_e": -0.24, "ωB97M-V_chemical_potential_less_that_with_no_outer_waters_kJ_per_mol": -30.9}, {"hydrogen_bonds_given_to_the_outer_waters": 2, "hydrogen_bonds_taken_from_them": 6, "ωB97M-V_charge_on_them_e": -0.21, "ωB97M-V_chemical_potential_less_that_with_no_outer_waters_kJ_per_mol": -27.9}]}, {"species": "[Cd(H₂PO₄)(H₂O)₅]⁺", "spin": "singlet", "coordination_number": 6, "shape": "octahedral", "opposite_each_other": ["H₂O and H₂O", "H₂O and H₂O", "H₂O and phosphoryl O of H₂PO₄"], "bonds_to_the_centre": [{"donor": "phosphoryl O of H₂PO₄", "B3LYP-D4_lengths_Å": [2.276], "ωB97M-V_bond_orders": [0.13]}, {"donor": "H₂O", "B3LYP-D4_lengths_Å": [2.335, 2.346, 2.347, 2.356, 2.367], "ωB97M-V_bond_orders": [0.11, 0.1, 0.1, 0.11, 0.1]}], "ωB97M-V_charges_e": {"Cd": 1.59, "H₂PO₄": -0.8, "H₂O, on average": 0.04}, "the_ligands'_movable_protons_are_on": {"phosphoryl O": 2}, "most_positive_proton": {"on": "O", "ωB97M-V_charge_e": 0.437, "B3LYP-D4_bond_length_Å": 0.973}, "ωB97M-V_levels_eV": {"highest filled": -10.8, "lowest empty": 0.297}, "ωB97M-V_dipole_D": 13.94, "ωB97M-V_SMD_solvation_energy_kJ_per_mol": -387.0, "CCSD_T1_diagnostic": 0.0114, "B3LYP-D4_zero_point_energy_kJ_per_mol": 420.2, "symmetry_number": 4, "searched": {"relaxations by the learned potential": 660, "constitutions ranked by DFT": 61, "forms that DFT began to relax": 15}, "other_forms": [{"form": "[Cd(H₂PO₄)(H₂O)₆]⁺", "spin": "singlet", "shape": "pentagonal bipyramidal", "donors": {"phosphoryl O of H₂PO₄": 1, "H₂O": 6}, "the_ligands'_movable_protons_are_on": {"phosphoryl O": 2}, "free_energy_above_it_with_no_outer_waters_kJ_per_mol": {"ωB97M-V": 15.0, "PBE0-D3(BJ)": 19.7, "r²SCAN-D4": 13.4, "LC-ωPBE-D3(BJ)": 22.0}}, {"form": "[Cd(H₂PO₄)(H₂O)₄]⁺", "spin": "singlet", "shape": "octahedral", "donors": {"phosphoryl O of H₂PO₄": 2, "H₂O": 4}, "the_ligands'_movable_protons_are_on": {"phosphoryl O": 2}, "free_energy_above_it_with_no_outer_waters_kJ_per_mol": {"ωB97M-V": 7.0, "PBE0-D3(BJ)": 9.1, "r²SCAN-D4": 10.9, "LC-ωPBE-D3(BJ)": 4.2}}], "B3LYP-D4_harmonic_wavenumbers_cm⁻¹": "33 40 41 66 70 75 76 84 90 94 102 108 121 126 158 196 213 239 266 269 273 278 299 333 368 378 406 416 420 425 467 476 478 500 505 516 518 537 706 802 847 883 1000 1022 1078 1193 1575 1578 1580 1590 1599 3324 3590 3746 3747 3750 3751 3752 3801 3802 3823 3825 3828", "B3LYP-D4_atoms_Å": "Cd 0.000 0.000 0.000; O -0.362 -0.669 2.145; P 0.139 -2.000 2.649; O 1.570 -2.355 2.410; O -0.125 -2.134 4.220; O -0.848 -3.075 1.953; O -2.059 1.125 -0.003; O 2.107 -1.053 0.071; O -1.067 -1.993 -0.702; O 0.301 0.686 -2.212; O 1.036 2.007 0.637; H -1.024 -1.891 4.502; H -0.604 -4.005 2.107; H -2.210 1.616 -0.827; H -2.806 0.506 0.061; H 2.069 -1.609 0.893; H 2.214 -1.679 -0.662; H -1.092 -2.577 0.085; H -0.540 -2.474 -1.361; H -0.146 0.100 -2.846; H 1.236 0.679 -2.478; H 0.420 2.757 0.601; H 1.335 1.974 1.561", "its_clusters_with_outer_waters": [{"hydrogen_bonds_given_to_the_outer_waters": 9, "hydrogen_bonds_taken_from_them": 5, "ωB97M-V_charge_on_them_e": 0.4, "B3LYP-D4_bonds_to_the_centre_Å": {"phosphoryl O of H₂PO₄": [2.308], "H₂O": [2.276, 2.355, 2.358, 2.371, 2.391]}, "ωB97M-V_chemical_potential_less_that_with_no_outer_waters_kJ_per_mol": -41.1}], "the_first_cluster's_B3LYP-D4_atoms_Å": "Cd 0.000 0.000 0.000; O -0.490 -0.997 2.023; P 0.075 -2.338 2.447; O 1.587 -2.418 2.449; O -0.415 -2.728 3.894; O -0.546 -3.401 1.438; O -2.162 0.899 -0.375; O 2.222 -0.837 0.286; O -0.842 -1.973 -0.971; O 0.701 0.505 -2.194; O 0.390 1.988 1.038; H -1.415 -2.655 4.058; H -0.161 -4.339 1.461; H -2.042 1.480 -1.167; H -2.768 0.198 -0.659; H 2.159 -1.361 1.120; H 2.504 -1.498 -0.392; H -0.741 -2.666 -0.286; H -0.225 -2.199 -1.707; H 0.904 -0.364 -2.614; H 1.534 1.042 -2.194; H 0.538 2.694 0.357; H 1.202 1.969 1.613; O 2.629 1.916 2.556; H 2.663 1.079 3.080; H 3.263 1.767 1.822; O 0.549 -5.768 1.423; H 1.458 -5.451 1.200; H 0.264 -6.303 0.666; O 0.725 3.767 -1.004; H -0.021 3.460 -1.562; H 1.512 3.332 -1.401; O 4.016 1.187 0.235; H 3.451 0.373 0.269; H 4.934 0.877 0.226; O 2.812 2.192 -1.977; H 3.414 2.398 -2.707; H 3.377 1.878 -1.225; O -1.265 2.376 -2.470; H -0.600 1.667 -2.636; H -1.691 2.559 -3.321; O -2.961 -0.190 2.805; H -2.068 -0.436 2.457; H -3.534 -0.147 2.025; O 3.083 -2.894 -1.313; H 4.014 -2.834 -1.578; H 3.055 -3.515 -0.541; O 1.051 -2.118 -2.935; H 1.829 -2.498 -2.460; H 1.007 -2.558 -3.797; O 2.832 -4.340 0.990; H 3.661 -4.612 1.413; H 2.448 -3.636 1.575; O -2.985 -2.479 4.263; H -3.215 -2.296 5.187; H -3.132 -1.625 3.777; O 2.729 -0.441 4.000; H 2.368 -1.186 3.462; H 3.637 -0.702 4.216"}], "run_times": ["a search by a learned potential (OrbMol-v2, with a cheap continuum), with single points by B3LYP-D4 in C-PCM water in PySCF, 3 runs (3 to 25 atoms): 18 to 315 s each on 8 vCPUs (AMD EPYC).", "relaxation of the likeliest forms by B3LYP-D4 in C-PCM water, in PySCF, 6 runs (16 to 26 atoms): 116 to 873 s each on 8 vCPUs (AMD EPYC, Intel Xeon).", "a search by a learned potential (OrbMol-v2, with a cheap continuum), with single points and forces by B3LYP-D4 in C-PCM water in PySCF (25 atoms): 228 s on 8 vCPUs (Intel Xeon).", "relaxation of the likeliest forms by B3LYP-D4 in C-PCM water, in PySCF, 2 runs (3 to 7 atoms): 17 to 50 s each on 4 vCPUs (AMD EPYC).", "vibrations by B3LYP-D4 in C-PCM water, in PySCF, 2 runs (3 to 7 atoms): 5 to 67 s each on 4 vCPUs (AMD EPYC).", "def2-TZVPD single points in PySCF, in four functionals in SMD water, and in ωB97M-V also in C-PCM and a vacuum, 16 runs (3 to 26 atoms): 11 to 1,144 s each on 4 vCPUs (AMD EPYC, Intel Xeon).", "vibrations by B3LYP-D4 in C-PCM water, in PySCF, 7 runs (16 to 26 atoms): 158 to 927 s each on 16 vCPUs (AMD EPYC, Intel Xeon).", "a search of outer waters by a learned potential (OrbMol-v2, with a cheap continuum), 9 runs (43 to 62 atoms): 651 to 1,566 s each on 32 vCPUs (AMD EPYC, Intel Xeon).", "relaxation with outer waters by B3LYP-D4 in C-PCM water, in PySCF, 8 runs (43 to 59 atoms): 320 to 1,219 s each on 16 vCPUs (AMD EPYC, Intel Xeon).", "def2-TZVPD single points in PySCF, in three functionals in SMD water, 4 runs (58 to 62 atoms): 701 to 1,202 s each on 32 vCPUs (AMD EPYC).", "def2-TZVPD single points in PySCF, in three functionals in SMD water, 5 runs (43 to 55 atoms): 411 to 1,082 s each on 16 vCPUs (AMD EPYC).", "vibrations with outer waters by B3LYP-D4 in C-PCM water, in PySCF, 10 runs (43 to 59 atoms): 1,238 to 2,785 s each on 32 vCPUs (AMD EPYC).", "a search by a learned potential (OrbMol-v2, with a cheap continuum), with single points by B3LYP-D4 in C-PCM water in PySCF (26 atoms): 397 s on 16 vCPUs (AMD EPYC).", "a search by a learned potential (OrbMol-v2, with a cheap continuum), with single points and forces by B3LYP-D4 in C-PCM water in PySCF, 2 runs (26 atoms): 518 to 809 s each on 16 vCPUs (AMD EPYC).", "relaxation with outer waters by B3LYP-D4 in C-PCM water, in PySCF (62 atoms): 1,661 s on 32 vCPUs (Intel Xeon)."]}